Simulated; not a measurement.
{"formula": "Cu2MgSiTe3S", "space_group": "Cm", "property": "point defect", "of": {"defect": "Zn on Cu's site"}, "method": {"name": "r²SCAN+rVV10 supercell at one k-point, searched from several starting structures in PBEsol, corrected for its size, and set against HSE06's band edges", "program": "VASP 6.6.1, with our DFT code for the band edges and the permittivity, and pydefect 0.10.1 for the correction"}, "notes": ["Charges from +1 to −3 were calculated, in a supercell of 48 atoms whose images lie 10.9 Å apart. There, at one mean-value k-point, away from Γ, VASP relaxed 20 defect structures with PBEsol, and then, with r²SCAN+rVV10, the best at each charge that the defect held. A relaxation stops, often at its first step in the second functional, once it is predicted to gain under 4 meV more in the first or 8 meV in the second, and that gain is counted. One that runs out of steps may have up to 50 meV left. The size correction (after Kumagai and Oba) uses a static permittivity of 9.8 to 10.7 by axis.", "Only the nearest neighbours are listed, so longer bonds may be left out.", "The remaining notes are on the crystal's structure and ground state.", "r²SCAN+rVV10 puts Cu's and Ag's filled d levels too high, so such a compound's gap is typically 0.6 to 1.1 eV too narrow, and can close."], "caution": "Some of these results are doubtful; see the notes after them.", "values": {"stable_charges": null, "transition_levels": null, "formation_energy_with_fermi_level_at_valence_band_top_eV": null, "formation_energy_with_fermi_level_in_mid_gap_eV": null}, "structure": {"cell": {"a": 8.384, "b": 8.391, "c": 6.968, "beta": 125.8}, "sites": [["Cu", "4b", 0, 0.225, 0], ["Mg", "2a", 0.4545, 0, 0.4455], ["Si", "2a", 0.0048, 0, 0.4664], ["Te", "2a", 0.6314, 0, 0.2041], ["Te", "4b", 0.1253, 0.2365, 0.7413], ["S", "2a", 0.0916, 0, 0.2256]], "relaxed_in": "r²SCAN+rVV10", "starting_structure": "a calculated one from the Open Quantum Materials Database"}, "ground_state": {"method": "r²SCAN+rVV10", "program": "our DFT code", "energy_above_hull_meV_per_atom": 87, "magnetic_order": "none"}, "notes_on_the_results": {"notes": ["The band edges are HSE06's, by our DFT code, 1.7 eV apart. Aligned by the mean electrostatic potential, HSE06's valence-band top lies 0.47 eV below r²SCAN+rVV10's, and its conduction-band bottom 0.07 eV above r²SCAN+rVV10's, whose gap is 1.18 eV with the supercell's settings. These values leave out spin–orbit coupling, which narrows the ground state's gap by 0.08 eV. Unless it is said below, a deep level stays put while those edges move, so its depth changes by that edge's shift.", "The defect's levels aren't settled, since at a charge of −3 the whole cell rearranged. Started from the same rearrangement, the perfect supercell gains nothing that matters in PBEsol, so the rearrangement is the defect's own, and reaches too far for this cell.", "The study goes on without counting those runs of the defect, so none of the numbers below is settled. As the Fermi level rises through the gap, the defect's charge goes from +1 to 0, then −1. (+1/0) lies 1.66 eV above the valence-band top and 0.06 eV below the conduction-band bottom. (0/−1) lies 1.69 eV above the valence-band top and 0.03 eV below the conduction-band bottom.", "At a charge of +1, it has 1 S at 2.38 Å and 3 Te at 2.62 to 2.67 Å, where Cu had 1 S at 2.28 Å and 3 Te at 2.56 to 2.59 Å. At a charge of 0, with one unpaired electron and 49% of the atoms' spin on one Si and one Te, it has 1 S at 2.40 Å and 3 Te at 2.60 to 2.63 Å, where Cu had 1 S at 2.28 Å and 3 Te at 2.56 to 2.59 Å. At a charge of −1, it has 1 S at 2.44 Å and 3 Te at 2.54 to 2.68 Å, where Cu had 1 S at 2.28 Å and 3 Te at 2.56 to 2.59 Å.", "Formation energy, not settled: 0.74 eV with the Fermi level in mid-gap (−0.12 eV at the valence-band top and 1.51 eV at the conduction-band bottom), under the conditions of growth that favour the defect most, with chemical potentials, counted from the elements at 0 K, of −0.92 eV for Zn and −0.10 eV for Cu, in equilibrium with solid Cu₄Si from our own calculations, solid Si₂Te₃ from our own calculations, solid Cu₃SiTe₄ from Alexandria and solid ZnTe from the Materials Project. Where the energy is below zero, the defect would form until it had moved the Fermi level. These energies put the crystal 87 meV per atom above its competing phases of other formulas, so it is taken as level with them, which narrows the chemical potentials' range or fixes them.", "At a charge of −3 at least one starting structure didn't settle, or rearranged the whole cell, and is left out.", "These further numbers aren't settled. Another state at a charge of −3 isn't counted, since the whole cell rearranged. If it is counted, then by r²SCAN+rVV10's own states, at +1, 0, −1, −2 and −3, the uncounted state at a charge of −3 misses being stable by 0.26 eV. At a charge of 0 the search for a trapped electron found one that is bound by 0.14 eV, but only 23% of it lies on its leading atom. The distortion that traps the electron costs 0.34 eV, so that its light would peak at 1.23 eV."], "on_the_method": {"known_error": "Twenty donors' levels were 0.15 eV from measured ones on average, but the seven deeper than 0.1 eV were 0.4 off and the worst 1.4; formation energies were 0.5 eV off for Schottky and Frenkel pairs, nearly all in halides, and a like calculation of neutral oxygen vacancies was 0.8 eV off."}}, "run_times": {"this_property": ["Our DFT code, r²SCAN single point, 2 runs (8 atoms): 10 s (60 k-points) and 24 s (200 k-points) on 4 vCPUs (AMD EPYC).", "Our DFT code, r²SCAN single point with band energies, 2 runs (8 atoms, 60 k-points): 10 s (bands at 21 k-points) and 30 s (bands at 106 k-points) on 4 vCPUs (AMD EPYC).", "Our DFT code, HSE06 single point with band energies (8 atoms, 75 k-points, bands at 5 k-points): 2.0 min on 16 vCPUs (AMD EPYC).", "Our DFT code, r²SCAN single point with band energies (8 atoms, 100 k-points, bands at 4 k-points): 13 s on 4 vCPUs (AMD EPYC).", "Our DFT code, r²SCAN DFPT Γ-point phonons, permittivity and Born charges with their ground state (8 atoms, 120 k-points, further k-points of its own for the field's response): 71 s on 16 vCPUs (AMD EPYC).", "pydefect, finite-size charge corrections, 27 runs: 2 to 3 s each on 4 vCPUs (AMD EPYC), summing to 65 s.", "Its runs, timed or not, include those on the perfect crystal, and any on an element, but not those behind its hull of competing phases."]}}